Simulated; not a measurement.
{"formula": "Y3Si6N11", "space_group": "P4bm", "property": "spin–orbit splittings at the band edges", "method": {"name": "r²SCAN with spin–orbit coupling", "program": "dft", "known_error": "In our tests on 11 semiconductors with no atom heavier than tellurium, r²SCAN's split-off energies were typically 5% under the measured ones (in Carrier and Wei, arXiv:cond-mat/0403409), while its gaps are usually too narrow, and its spin splittings have had only one test against measurement (Sakano et al., arXiv:1205.3005)."}, "notes": ["The bands, and so the gap, were made self-consistent with spin–orbit coupling, with no atom moved.", "Coordinates of k are in the reciprocal axes of the conventional cell.", "The remaining notes are on the crystal's structure and ground state.", "The gap in r²SCAN is typically 20 to 30% too narrow, by our tests."], "structure": {"cell": {"a": 9.9, "c": 4.85}, "sites": [["Y", "2a", 0, 0, 0], ["Y", "4c", 0.1826, 0.6826, 0.0129], ["Si", "4c", 0.3809, 0.8809, 0.07], ["Si", "8d", 0.0798, 0.2083, 0.5579], ["N", "2b", 0.5, 0, 0.1011], ["N", "4c", 0.3477, 0.8477, 0.7218], ["N", "8d", 0.0791, 0.2235, 0.2036], ["N", "8d", 0.0793, 0.8189, 0.6799]], "relaxed_in": "r²SCAN", "starting_structure": "a calculated one from the Materials Project"}, "values": {"r²SCAN_gap_without_the_coupling_eV": 3.5, "r²SCAN_gap_with_the_coupling_eV": 3.5, "valence_top_at": "Z", "conduction_bottom_at": "near k = (0.02, 0, 0)", "valence_spin_splitting_meV": 0, "valence_spin_splitting_coefficient_α_eV_Å": "under 0.05", "conduction_spin_splitting_meV": 1, "conduction_spin_splitting_coefficient_α_eV_Å": "under 0.05"}, "ground_state": {"method": "r²SCAN", "program": "dft", "energy_above_hull_meV_per_atom": 0, "magnetic_order": "none"}, "notes_on_the_results": {"notes": ["Without the coupling, neither edge is a threefold level that lies clear of the other bands, so no split-off energy is given.", "Spins at the valence edge: the band's two branches lie within 1 meV of each other. Near Z they have no splitting that is linear in k, or one with a coefficient under 0.05 eV Å.", "Spins at the conduction edge: the band's two branches lie 1.2 meV apart. The edge lies 0.013 Å⁻¹ from Γ, where time reversal makes them meet, and under 1 meV lower than the band there. Near Γ they have no splitting that is linear in k, or one with a coefficient under 0.05 eV Å."]}, "run_times": {"this_property": ["r²SCAN+SOC single point with band energies (40 atoms, 24 k-points, with a search for the band edges): 25 min on 16 vCPUs (Intel Xeon)."]}}